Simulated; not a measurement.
{"material": "monolayer GaTe on Y(10-10)", "family": "contacts to monolayer semiconductors", "design": {"channel": "GaTe", "contact": "Y", "face": "(10-10)"}, "method": "r²SCAN+rVV10 with PAW at 420 eV and 0.1 eV of Gaussian smearing relaxes one sheet on a slab at least 6.5 Å thick, from a structure that the learned potential PET-MAD has chosen and relaxed. A metal's values are the mean of two thicknesses. The free sheet's band edges are HSE06's, with spin–orbit shifts from r²SCAN in VASP.", "check_against_measurements": {"summary": "Against published spectra of 18 monolayers on clean conductors (such as those of Bruix et al.), hole barriers were 0.20 eV off (root mean square, and 0.64 at worst), and the change from one channel to another 0.13 eV off, while three monolayer transistors' electron barriers (Xing et al. and Liu et al.) were 0.16 to 0.63 eV under the calculated ones. The change from one contact to another is much less sure: in those spectra it was 0.23 eV off, no better than predicting no change (0.20), and in devices, mostly of thicker flakes that were calculated as one sheet, it was 0.34 eV off against 0.42, a gain that rests on one laboratory's series, with only 5 of 14 large calculated changes measured at half their size or more. One more measured contact gave no result, as its relaxation didn't settle. A later comparison, with one spectrum each of MoSSe, WSSe, PtTe₂, phosphorene, arsenene and PbI₂ (such as that of Sakano et al.), was worse: their hole barriers were 0.38 eV off (0.73 for phosphorene), and a change of channel 0.41 eV, against 0.73 for predicting none. Beyond those, only the dichalcogenides of Mo and W, PtSe₂, InSe and GaSe were compared. The other properties, the metallic compounds and most of the other contacts weren't.", "properties": {"electron barrier": {"bar": "missed, with an error of 0.23 eV in a change of contact in spectra, against 0.20 for predicting no change, though it met the bar in devices and, over all the spectra, for a change of channel", "least_change_taken_as_resolved": "0.45 eV"}, "hole barrier": {"bar": "missed, with an error of 0.23 eV in a change of contact in spectra, against 0.20 for predicting no change, though it met the bar in devices and, over all the spectra, for a change of channel", "least_change_taken_as_resolved": "0.45 eV"}}, "failed": {"a barrier's change between two contacts, against spectra": "an error in a change of 0.23 eV, against a bar of 0.40 and 0.20 for predicting no change, though it beat that against devices"}}, "no_result": "The atoms were still rearranging after 54 steps of relaxation.", "run_times": ["starting structure from the learned potential PET-MAD, 2 runs (106 to 124 atoms): 121 to 131 s each on 16 vCPUs (AMD EPYC).", "r²SCAN+rVV10 relaxation in our DFT code, 5 runs (106 to 124 atoms): 2,306 to 5,675 s each on 60 vCPUs (AMD EPYC, Intel Xeon)."]}